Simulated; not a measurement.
{"property": "core-level binding energies and their shifts (XPS)", "surface": "bare anatase TiO₂(101)", "species": "MoOCl4 (tetrachlorooxomolybdenum), after a reaction on the surface. It is split into Cl3MoO (bonded to the surface's O and Ti) and Cl (bonded to the surface's Ti). Within the adsorbate 1 Mo–Cl bond opened. Within the slab 1 Ti–O bond opened.", "structure_from": "r²SCAN+rVV10 in our DFT code relaxed it, after a search with a learned potential. That search was for the whole adsorbate and met this product on the way, so other products may lie lower, and the barrier to it wasn't calculated. In that functional it lies at -1.72 eV from the clean slab and the free adsorbate.", "series": ["Core levels of the products of the adsorption of compounds of Mo on bare anatase TiO₂(101), changing the ligands", "Core levels of the products of the adsorption of MoOCl4 on bare oxides, changing the oxide"], "slab": "The slab was cut from the bulk crystal, with 4 corrugated layers, of which the lowest is held. Its back is bare and relaxed. Here its cell has 97 O, 48 Ti, Mo and 4 Cl in all, on 1.16 nm², which makes 0.86 of the added species per nm².", "definition": "A binding energy is the energy that takes one electron out of that atom's core shell, with the other electrons relaxed and the nuclei held, as in the main line of an X-ray photoelectron spectrum (XPS). It counts from the clean face's vacuum level, with the substrate's own lines held where they are on the clean face, as spectra are aligned in practice. A measured spectrum counts from the sample's Fermi level, and so lies several eV lower, so it's the distances between the lines here, the substrate's included, that compare with one. A shift is this line less the other, so that a positive one is a higher binding energy. Its initial-state part is the change in the depth of the shell's Kohn–Sham level without a hole, and its final-state part is the rest, which is negative where the hole is better screened. Satellites, multiplets and vibrations are left out.", "method": "Plane-wave PAW DFT in VASP 6.6.1, in r²SCAN, HSE06 and PBEsol, all on that one structure, with a cutoff of 450 eV, real-space projectors, Gaussian smearing of 0.05 eV, the Γ point, and the Coulomb kernel cut off across the vacuum. The PAW files are O, Ti_sv, Mo_sv and Cl_GW. Each energy is the difference of two self-consistent total energies, with and without the hole (ΔSCF). The hole is spherical and has no spin, and the rest of the core is frozen. The runs have no spin. The electron leaves the slab. Our own classical correction turns the thin slab, with a hole in every cell, into a thick solid with one hole. It treats the hole as a charge in a layered dielectric (after Komsa and Pasquarello, Phys. Rev. Lett. 110, 095505, 2013), whose permittivity is the slab's own answer to a field in r²SCAN. With a hole the bands' fillings are held, with few or no empty bands, so VASP's warnings of too few bands and of their order are expected. The energy is minimised until a step gains under 3 meV, or for at most 16 steps (twice, if those still gain over 30), in PBEsol from the ground state's orbitals, and then in each other functional from the last one's. That aims at the state which grows out of the ground state, though where the hole pulls an empty level down, electrons can drift into it. Charges are Bader's, from critic2, and count the hole's own. They're only a rough guide to a shift, since a hole makes its atom's basin swell, and the border between two atoms of one element moves easily. So a species' gain of Bader electrons overstates what the hole draws from the slab, most of all where its atom is bonded to the surface. A bond here is a distance within about 0.4 Å of the sum of two covalent radii.", "scale": "", "known_errors": "Our lab check was on OH, water and small molecules on oxides, half of them on TiO₂. r²SCAN missed 14 measured shifts between two lines of one element in one sample by 0.30 eV on average, or 11% of their mean size (HSE06 by 0.31 eV and PBEsol by 0.29 eV), and by 1.1 at most, and had the right sign in 14 of the 14 of 0.2 eV or more. It missed 4 distances between lines of unlike elements by 0.34 eV on average, or 0.16% (HSE06 by 0.26 eV and PBEsol by 0.53 eV), and by 0.5 at most. That met our own marks. It had no case like this one, with such a species on this sort of substrate, so these values' errors may be larger. A transition metal's own line in a compound is less sure: r²SCAN missed 6 measured shifts of Ti, Cr, Fe and Co between gases by 0.45 eV on average, or 18% (HSE06 by 0.30 eV). The scale of Mo and Ti is set in a metallic crystal, and carries over to other materials less well. On such scales r²SCAN's binding energies of gases were off from measurements by -0.1 to +0.1 eV for Sn, -1.2 to -0.3 eV for Ti, -1.1 to -0.3 eV for Cr, +0.3 to +0.4 eV for Fe and +0.2 to +0.9 eV for Co (at most 0.3%), and no other element was tested. A distance between such a line and another element's has that error too, and shifts between like compounds should be surer. On the molecules by which we chose the PAW files, r²SCAN's shifts differed on average from those of all-electron PySCF, whose whole core relaxes, by 0.17 eV for Mo (3%; 4 molecules; 0.04 eV in the final-state part alone), 0.09 eV for Cl (3%; 7 molecules; 0.03 eV in the final-state part alone), 0.03 eV for O (2%; 8 molecules; 0.05 eV in the final-state part alone) and 0.09 eV for Ti (3%; 3 molecules; 0.10 eV in the final-state part alone). In tests on a few insulators and semiconductors, a line moved by 0.03 eV on average and 0.16 at most with the holes twice as far apart, at the same coverage (21 holes, in PBEsol); by 0.03 eV on average and 0.10 at most with a thicker slab (9 holes, in PBEsol); by 0.01 eV on average and 0.08 at most with a finer k-mesh (15 holes, in PBEsol); by 0.03 eV on average and 0.13 at most with a cutoff of 600 eV and exact projectors (9 holes, in r²SCAN). Between our thin slabs of one compound, the distance of the substrate's own lines from each other varies by up to about 0.4 eV (0.7 in SrTiO₃). No shift of a surface species from a free molecule was checked against measurements, and such a one also has the error of the face's vacuum level. The lines are for this coverage, and include the field of the species in the other cells. In three PBEsol tests outside metals, a quarter of the coverage moved a line by 0.14 to 0.37 eV, or 14 to 27% of the species' change to the vacuum level. A line also depends on its structure: bonds 0.02 Å shorter moved one molecule's Hf 4f by 0.22 eV.", "substrate": {"about": "Its own lines are of a hole on one atom near the clean slab's middle, which is only 6 Å under its outermost atoms, moved by their initial-state shifts to the mean of that element's atoms there.", "binding_energy_eV": {"Ti 2p3/2": {"r²SCAN": 463.4, "HSE06": 463.7, "PBEsol": 462.98}, "O 1s": {"r²SCAN": 535.58, "HSE06": 535.64, "PBEsol": 535.67}}, "electronic_permittivity_in_the_slab's_middle_in_r²SCAN": 5.4, "change_of_the_vacuum_level_from_the_clean_face's_in_r²SCAN_eV": 0.49}, "lines": [{"line": "Mo 3d5/2", "atom": "Mo1", "which_is": "Mo in Cl3MoO, bonded to O and 3 Cl, and to O of the surface", "atoms_like_it_with_itself": 1, "bond_lengths_ang": {"O": [1.7], "Cl": [2.25, 2.29, 2.5], "surface O": [1.78]}, "height_over_the_clean_face's_outermost_heavy_atom_ang": 1.8, "doubt": "Its energy was slow to settle, probably as electrons drifted into a level that the hole pulls down. So every functional's value may include some or all of that transfer, and a measured line may be split, or lie higher. The functionals differ by over 1 eV, which is far more than usual.", "binding_energy_eV": {"r²SCAN": 238.3, "HSE06": 239.18, "PBEsol": 237.7}, "shifts": [{"from": "free MoOCl4's Mo bonded to O and 4 Cl", "eV": {"r²SCAN": -1.78, "HSE06": -1.61, "PBEsol": -1.83}, "initial-state_part_in_r²SCAN_eV": -0.23, "final-state_part_in_r²SCAN_eV": -1.55}], "in_r²SCAN": {"bader_charge_without_and_with_the_hole_e": [2.49, 2.12], "species'_gain_of_bader_electrons_with_the_hole": 0.48, "correction_for_the_hole's_images_already_included_eV": 3.49}}, {"line": "Cl 2p3/2", "atom": "Cl2", "which_is": "Cl, bonded to Ti of the surface", "atoms_like_it_with_itself": 1, "bond_lengths_ang": {"surface Ti": [2.27]}, "height_over_the_clean_face's_outermost_heavy_atom_ang": 1.6, "binding_energy_eV": {"r²SCAN": 203.16, "HSE06": 203.23, "PBEsol": 203.18}, "shifts": [{"from": "free MoOCl4's Cl bonded to Mo", "eV": {"r²SCAN": -2.63, "HSE06": -2.61, "PBEsol": -2.63}, "initial-state_part_in_r²SCAN_eV": -1.5, "final-state_part_in_r²SCAN_eV": -1.13}], "in_r²SCAN": {"bader_charge_without_and_with_the_hole_e": [-0.56, 0.07], "species'_gain_of_bader_electrons_with_the_hole": 0.27, "correction_for_the_hole's_images_already_included_eV": 3.41}}, {"line": "O 1s", "atom": "O3", "which_is": "O in Cl3MoO, bonded to Mo, and to Ti of the surface", "atoms_like_it_with_itself": 1, "bond_lengths_ang": {"Mo": [1.7], "surface Ti": [2.36]}, "height_over_the_clean_face's_outermost_heavy_atom_ang": 1.4, "binding_energy_eV": {"r²SCAN": 537.19, "HSE06": 537.35, "PBEsol": 537.15}, "shifts": [{"from": "the substrate's own line", "eV": {"r²SCAN": 1.6, "HSE06": 1.7, "PBEsol": 1.49}, "initial-state_part_in_r²SCAN_eV": 1.59, "final-state_part_in_r²SCAN_eV": 0.01}, {"from": "free MoOCl4's O bonded to Mo", "eV": {"r²SCAN": -1.93, "HSE06": -1.88, "PBEsol": -1.96}, "initial-state_part_in_r²SCAN_eV": -0.58, "final-state_part_in_r²SCAN_eV": -1.35}], "in_r²SCAN": {"bader_charge_without_and_with_the_hole_e": [-0.81, -0.57], "species'_gain_of_bader_electrons_with_the_hole": 0.3, "correction_for_the_hole's_images_already_included_eV": 3.52}}, {"line": "Cl 2p3/2", "atom": "Cl4", "which_is": "Cl in Cl3MoO, bonded to Mo, and to Ti of the surface", "atoms_like_it_with_itself": 1, "bond_lengths_ang": {"Mo": [2.5], "surface Ti": [2.57]}, "height_over_the_clean_face's_outermost_heavy_atom_ang": 1.6, "binding_energy_eV": {"r²SCAN": 203.97, "HSE06": 204.08, "PBEsol": 203.96}, "shifts": [{"from": "free MoOCl4's Cl bonded to Mo", "eV": {"r²SCAN": -1.82, "HSE06": -1.76, "PBEsol": -1.85}, "initial-state_part_in_r²SCAN_eV": -0.72, "final-state_part_in_r²SCAN_eV": -1.1}], "in_r²SCAN": {"bader_charge_without_and_with_the_hole_e": [-0.57, 0.05], "species'_gain_of_bader_electrons_with_the_hole": 0.21, "correction_for_the_hole's_images_already_included_eV": 3.51}}, {"line": "Cl 2p3/2", "atom": "Cl5", "which_is": "Cl in Cl3MoO, bonded to Mo", "atoms_like_it_with_itself": 1, "bond_lengths_ang": {"Mo": [2.29]}, "height_over_the_clean_face's_outermost_heavy_atom_ang": 4.0, "binding_energy_eV": {"r²SCAN": 204.17, "HSE06": 204.32, "PBEsol": 204.15}, "shifts": [{"from": "free MoOCl4's Cl bonded to Mo", "eV": {"r²SCAN": -1.62, "HSE06": -1.52, "PBEsol": -1.66}, "initial-state_part_in_r²SCAN_eV": -0.47, "final-state_part_in_r²SCAN_eV": -1.15}], "in_r²SCAN": {"bader_charge_without_and_with_the_hole_e": [-0.44, 0.13], "species'_gain_of_bader_electrons_with_the_hole": 0.31, "correction_for_the_hole's_images_already_included_eV": 3.72}}, {"line": "Cl 2p3/2", "atom": "Cl6", "which_is": "Cl in Cl3MoO, bonded to Mo", "atoms_like_it_with_itself": 1, "bond_lengths_ang": {"Mo": [2.25]}, "height_over_the_clean_face's_outermost_heavy_atom_ang": 2.5, "binding_energy_eV": {"r²SCAN": 204.39, "HSE06": 204.49, "PBEsol": 204.38}, "shifts": [{"from": "free MoOCl4's Cl bonded to Mo", "eV": {"r²SCAN": -1.4, "HSE06": -1.35, "PBEsol": -1.44}, "initial-state_part_in_r²SCAN_eV": -0.12, "final-state_part_in_r²SCAN_eV": -1.28}], "in_r²SCAN": {"bader_charge_without_and_with_the_hole_e": [-0.38, 0.13], "species'_gain_of_bader_electrons_with_the_hole": 0.27, "correction_for_the_hole's_images_already_included_eV": 3.59}}, {"line": "Ti 2p3/2", "atom": "Ti7", "which_is": "surface Ti bonded to 5 O, and to Cl of the species", "atoms_like_it_with_itself": 2, "bond_lengths_ang": {"O": [1.82, 1.86, 1.94, 1.97, 2.09], "species Cl": [2.57]}, "height_over_the_clean_face's_outermost_heavy_atom_ang": -0.7, "binding_energy_eV": {"r²SCAN": 463.22, "HSE06": 463.48, "PBEsol": 462.8}, "shifts": [{"from": "the substrate's own line", "eV": {"r²SCAN": -0.18, "HSE06": -0.22, "PBEsol": -0.18}, "initial-state_part_in_r²SCAN_eV": -0.29, "final-state_part_in_r²SCAN_eV": 0.11}], "in_r²SCAN": {"bader_charge_without_and_with_the_hole_e": [2.28, 2.07], "range_of_the_like_atoms'_initial-state_shifts_from_this_one_eV": [0.0, 0.27], "correction_for_the_hole's_images_already_included_eV": 3.22}}, {"line": "O 1s", "atom": "O8", "which_is": "surface O bonded to 2 Ti, and to Mo of the species", "atoms_like_it_with_itself": 1, "bond_lengths_ang": {"Ti": [2.16, 2.41], "species Mo": [1.78]}, "height_over_the_clean_face's_outermost_heavy_atom_ang": 0.3, "binding_energy_eV": {"r²SCAN": 536.82, "HSE06": 536.93, "PBEsol": 536.83}, "shifts": [{"from": "the substrate's own line", "eV": {"r²SCAN": 1.24, "HSE06": 1.29, "PBEsol": 1.16}, "initial-state_part_in_r²SCAN_eV": 1.21, "final-state_part_in_r²SCAN_eV": 0.03}], "in_r²SCAN": {"bader_charge_without_and_with_the_hole_e": [-1.01, -0.69], "correction_for_the_hole's_images_already_included_eV": 3.47}}, {"line": "Ti 2p3/2", "atom": "Ti9", "which_is": "surface Ti bonded to 5 O, and to O of the species", "atoms_like_it_with_itself": 1, "bond_lengths_ang": {"O": [1.82, 1.83, 1.94, 1.97, 2.06], "species O": [2.36]}, "height_over_the_clean_face's_outermost_heavy_atom_ang": -0.8, "binding_energy_eV": {"r²SCAN": 463.26, "HSE06": 463.53, "PBEsol": 462.84}, "shifts": [{"from": "the substrate's own line", "eV": {"r²SCAN": -0.13, "HSE06": -0.16, "PBEsol": -0.14}, "initial-state_part_in_r²SCAN_eV": -0.29, "final-state_part_in_r²SCAN_eV": 0.16}], "in_r²SCAN": {"bader_charge_without_and_with_the_hole_e": [2.29, 2.09], "correction_for_the_hole's_images_already_included_eV": 3.2}}], "agreement_of_the_functionals": {"shifts_whose_sign_they_agree_on": 10, "shifts_whose_sign_they_disagree_on": 0, "their_mean_span": "0.11 eV, or 7% of the shifts' mean size"}, "clean_face's_top_atoms'_binding_energies_in_r²SCAN_eV": ["O bonded to 2 Ti, 0.0 Å deep: 535.58", "Ti bonded to 5 O, 0.9 Å deep: 463.26", "O bonded to 3 Ti, 0.6 Å deep: 535.92", "Ti bonded to 6 O, 1.4 Å deep: 463.46", "O bonded to 3 Ti, 1.4 Å deep: 535.66", "O bonded to 3 Ti, 2.4 Å deep: 536.18"], "structure": {"about": "In Å, with z along the outward normal. The atoms with lines are numbered, and the rest of the species and the slab's nearest atoms follow.", "cell_ang": [[11.325, 0.0, 0.0], [0.0, 10.247, 0.0], [0.0, 0.0, 27.0]], "atoms": ["Mo1 0.00 0.00 0.00", "Cl2 -0.70 -3.51 -0.26", "O3 0.90 1.36 -0.46", "Cl4 -2.16 1.23 -0.21", "Cl5 -0.78 -0.06 2.15", "Cl6 1.69 -1.33 0.67", "Ti7 -2.44 2.31 -2.54", "O8 -0.46 -0.84 -1.50", "Ti9 1.35 2.32 -2.57", "O 1.34 3.96 -1.79", "O -2.46 3.97 -1.80", "O 1.41 3.25 -4.13", "O -2.50 3.25 -4.14", "O -0.55 1.90 -2.67", "O 3.24 1.79 -2.43", "O -4.34 1.79 -2.45", "O 1.35 0.37 -3.24", "O -2.43 0.35 -3.25", "Ti -0.55 0.07 -3.46", "Ti -0.57 -3.04 -2.47", "O -0.55 -1.78 -3.96", "Ti 1.39 5.08 -3.23", "Ti -2.52 5.07 -3.25", "O -2.50 -3.29 -2.59", "O 3.25 -1.20 -1.84", "O 1.37 -3.30 -2.51", "Ti 3.23 -0.03 -3.25", "Ti -4.32 -0.03 -3.23", "O -0.56 -4.72 -3.22"]}, "run_times": ["the ground state of a slab in VASP, in PBEsol and then r²SCAN and then HSE06, with its answer to a field (150 atoms): 6,877 s on 16 vCPUs (AMD EPYC).", "a core hole of a slab in VASP, in PBEsol and then r²SCAN and then HSE06, 9 runs (150 atoms): 2,279 to 3,996 s each on 16 vCPUs (AMD EPYC, Intel Xeon)."]}